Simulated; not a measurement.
{"formula": "LaB3O6", "space_group": "C2/c", "property": "point defect", "of": {"defect": "Ge on B's site", "site": ["B", "8f", 0.2264, 0.4304, 0.08]}, "method": {"name": "r²SCAN supercell at one k-point, searched from several starting structures in PBEsol, relaxed in VASP, given its energies by single points in our DFT code, corrected for its size, and set against HSE06's band edges", "program": "VASP 6.6.1 for the supercells' structures, with our DFT code for their energies, our DFT code for the band edges and the permittivity, and pydefect 0.10.1 for the correction", "known_error": "Twenty donors' levels were 0.15 eV from measured ones on average, but the seven deeper than 0.1 eV were 0.4 off and the worst 1.4; formation energies were 0.5 eV off for Schottky and Frenkel pairs, nearly all in halides, and a like calculation of neutral oxygen vacancies was 0.8 eV off. All those tests but the oxygen vacancies' had VASP's energies for the supercells, and not our DFT code's. The cells weren't relaxed again in our DFT code, which would usually change the energies only slightly. A capture's relaxation and emission peak are more sensitive to that."}, "notes": ["The remaining notes are on the crystal's structure and ground state.", "The gap in r²SCAN is typically 20 to 30% too narrow, by our tests."], "caution": "Some of these results are doubtful; see the notes after them.", "structure": {"cell": {"a": 9.943, "b": 8.177, "c": 6.515, "beta": 127.09}, "sites": [["La", "4e", 0, 0.1994, 0.25], ["B", "4e", 0, 0.7784, 0.25], ["B", "8f", 0.2264, 0.4304, 0.08], ["O", "8f", 0.1029, 0.3123, 0.9893], ["O", "8f", 0.1062, 0.1142, 0.7163], ["O", "8f", 0.2012, 0.4162, 0.4957]], "relaxed_in": "r²SCAN", "starting_structure": "a measured one from the Crystallography Open Database"}, "values": {"host_band_gap_eV": 7.39, "stable_charges": null, "transition_levels": [{"charges": "+1/-1", "above_valence_band_eV": 3.56, "below_conduction_band_eV": 3.84}, {"charges": "-1/-3", "above_valence_band_eV": null, "below_conduction_band_eV": null}], "formation_energy_with_fermi_level_at_valence_band_top_eV": {"+1": -1.97, "0": 2.33, "-1": 5.14, "-2": null, "-3": 17.48}, "formation_energy_with_fermi_level_in_mid_gap_eV": 1.45, "growth_for_these_energies": {"favours_the_defect": "most", "chemical_potentials_from_elements_at_0_K_eV": {"Ge": 0.0, "B": -2.44}, "in_equilibrium_with": ["the phases into which the crystal would decompose, in its place", "elemental Ge", "solid LaBO₃ from the Materials Project", "solid La₄B₁₄O₂₇ from the Materials Project", "solid LaGeBO₅ from the Materials Project"]}}, "ground_state": {"method": "r²SCAN", "program": "our DFT code", "energy_above_hull_meV_per_atom": 7, "magnetic_order": "none"}, "notes_on_the_results": {"notes": ["Charges from +1 to −3 were calculated, in a supercell of 80 atoms whose images lie 9.9 Å apart. There, at one mean-value k-point, away from Γ, VASP relaxed 20 defect structures with PBEsol, and then, with r²SCAN, the best at each charge that the defect held. A relaxation stops, often at its first step in the second functional, once it is predicted to gain under 4 meV more in the first or 8 meV in the second, and that gain is counted. One that runs out of steps may have up to 50 meV left. The size correction (after Kumagai and Oba) uses a static permittivity of 8.1 to 9.5 by axis. Of two sites it is on the one that is lowest at a charge of +1, by 0.64 eV in PBEsol. Its other charges were started only there, and on another site its levels may differ.", "Aligned by the mean electrostatic potential, HSE06's valence-band top lies 0.85 eV below r²SCAN's, and its conduction-band bottom 1.03 eV above r²SCAN's, whose gap is 5.52 eV with the supercell's settings. Unless it is said below, a deep level stays put while those edges move, so its depth changes by that edge's shift.", "The formation energies and levels are from single points in our DFT code with r²SCAN, at the same k-point, on the structures that VASP relaxed: the perfect cell's and the defect's at charges of +1, 0, −1, −2 and −3. The elements' energies are our DFT code's too, as the chemical potentials are. The structures, the spins, the orbitals that decide which states count and the relaxation that follows a capture are VASP's. So are r²SCAN's own gap and band edges above, and the energy by which the perfect crystal traps a carrier, which therefore compares only roughly with the energies here.", "The level (+1/−1) takes more than one electron at once (negative U), and there the charge 0 lies 0.75 eV higher.", "At a charge of +1, it has 4 O at 1.70 to 1.82 Å, where B had 3 O at 1.33 to 1.41 Å, and lies 0.6 Å off the site. At a charge of −1, it has 3 O at 1.83 to 1.89 Å, where B had 3 O at 1.33 to 1.41 Å, and lies 0.7 Å off the site, and one O atom has moved 1.0 Å off its site. At a charge of −3, it has 2 O at 1.93 Å and 1 B at 2.22 Å, where B had 3 O at 1.33 to 1.41 Å (of which 1 O is now 2.44 Å away), and lies 1.1 Å off the site, and one O atom has moved 1.2 Å off its site.", "These energies put the crystal 7 meV per atom above its competing phases of other formulas, which is within the functional's error, so it is taken as level with them, which narrows the chemical potentials' range or fixes them.", "Much of the conduction-band bottom lies on La, whose 4f levels r²SCAN misplaces, so the defect's levels are less sure than usual.", "O₂ is taken as no richer than at 1000 K and 1 bar, and all else is at 0 K. With the Fermi level less than 1.97 eV above the valence-band top, or near enough to the conduction-band bottom, its energy is below zero, so it would form until it had pushed the Fermi level back. The supercell's shape and volume were held, and the strain around this Ge reaches its images, so the formation energies may be too high or too low.", "Only the nearest neighbours are listed, so longer bonds may be left out. HSE06 often makes so wide a gap too narrow, by a few tenths of an eV or, in the widest, by over 2 eV, so levels may lie further from one edge or both than is given, and one just inside the true gap may be missed. The edges' error also passes into the formation energies of charged states, and of those with a shallow or localised carrier.", "Another form of this crystal is 5 meV per atom lower, so this one may be unstable to a distortion that this supercell can't hold.", "At some charges this defect may be lower with a carrier that traps itself beside it, since such a trap wasn't sought at every charge. So the values that this is likeliest to change aren't given, and the others are for the structures that were found."]}, "run_times": {"this_property": ["Our DFT code, r²SCAN single point, 7 runs: from 12 s (20 atoms, 48 k-points) to 37 s (80 atoms, 1 k-point, spin-polarised) on 4 vCPUs, summing to 2.4 min.", "Our DFT code, HSE06 single point with band energies (20 atoms, 3×3×3 k-mesh, bands at 2 k-points): 50 s on 16 vCPUs (AMD EPYC).", "Our DFT code, r²SCAN single point with band energies (20 atoms, 100 k-points, bands at 4 k-points): 13 s on 4 vCPUs (AMD EPYC).", "Our DFT code, r²SCAN DFPT Γ-point phonons, permittivity and Born charges with their ground state (20 atoms, 48 k-points, further k-points of its own for the field's response): 25 s on 16 vCPUs (AMD EPYC).", "pydefect, finite-size charge corrections, 24 runs: 2 to 5 s each on 4 vCPUs (AMD EPYC), summing to 59 s.", "Its runs, timed or not, include those on the perfect crystal, and any on an element, but not those behind its hull of competing phases."]}}